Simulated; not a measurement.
{"material": "Cu(001) on C(001) (diamond structure)", "family": "metal films on covalent crystals", "design": {"metal": "Cu(001)", "substrate": "diamond(001)"}, "interface": "Cu(001) on C(001) (diamond structure)", "metal_structure": "fcc", "model": "A clean film on a clean face, at 0 K. It is strained to a common cell with at least six of its atoms to a layer, and never to a smaller one or a multiple of that, even where the two lattices match, so it usually meets the face at many different sites. The work of adhesion is the work to part them, or twice the metal's surface energy if that is less. The contact angle follows from it by the Young–Dupré equation.", "method": "r²SCAN+rVV10 with PAW at 450 eV, in the DFT code. The learned potential PET-MAD searched for the face's reconstruction and the film's placing, and DFT relaxed the lowest that it found, with the ceramic's lower half held and the film's outer layers rigid. There is no dipole correction. Each material's crystal and surface energy, and an insulator's band edges, were calculated once beforehand, and aren't among this design's timed runs.", "check_against_measurements": {"summary": "This method failed its check. The work of adhesion was compared with published wetting, mostly read at second hand. Nearly all is of liquid drops, whose works were divided by 0.78, the median ratio of the liquids' measured tensions to the calculated surface energies. On 27 pairs, changes were 0.65 J/m² off, where 0.45 was allowed and predicting none gives 0.61, and the values were 0.7 J/m² too high on average, perhaps because the measured faces were oxidised. Changes of metal on one crystal were 0.44 off, against 0.70, and changes of crystal 0.92, against 0.36. The angle was not scored, and the height and the barrier are unchecked. Only six of the listed crystals were compared, and no film of Sb, Bi or a compound.", "properties": {}}, "work_of_adhesion_J_per_m2": 2.76, "work_to_part_J_per_m2": 2.76, "work_to_part_before_sides_relax_J_per_m2": 3.92, "work_to_part_by_PET_MAD_J_per_m2": 2.0, "given_back_as_sides_relax_J_per_m2": {"film": 0.1, "ceramic": 1.05}, "contact_angle_degrees": 69, "metal_surface_energy_J_per_m2": 2.02, "ceramic_surface_energy_mean_of_both_faces_J_per_m2": 5.57, "first_layer_above_highest_ceramic_atom_angstrom": 1.76, "first_layer_to_nearest_ceramic_atom": {"Cu–C": {"least_angstrom": 1.94, "mean_angstrom": 2.09, "film_atoms": 10, "film_atoms_near_the_least": 9, "near_means_within_angstrom": 0.35}}, "in_the_top_angstrom_of_a_cell_of_the_bare_face": "4 C", "area_angstrom2": 63.3, "film_principal_strains": [-0.0008, -0.0008], "angle_as_laid_between_film_shortest_in_plane_bond_and_face_shortest_repeat_degrees": 36.9, "k_mesh": [5, 2, 1], "electron_barrier_with_HSE06_edges_eV": 4.41, "ceramic_HSE06_gap_on_its_mesh_eV": 5.34, "barrier_range_over_the_middle_atoms_eV": 0.39, "barrier_definition": "The bulk's HSE06 conduction edge, lined up on the electrostatic potential at the slab's middle atoms, less the slab's r²SCAN+rVV10 Fermi level. The range is the span of those atoms' line-ups. That span is between single sites of a thin, relaxed slab, and isn't the mean's error. In 173 test designs the innermost atoms alone moved the mean by at most about 0.25 eV.", "bulk_HSE06_and_r2SCAN_edges_seconds_on_16_CPUs": 7, "structure_relaxed_by_PET_MAD": {"cell_angstrom": [[5.032, 2.516, 0.0], [-5.032, 10.064, 0.0], [0.0, 0.0, 25.99]], "elements": ["C", "C", "C", "C", "C", "C", "C", "C", "C", "C", "C", "C", "C", "C", "C", "C", "C", "C", "C", "C", "C", "C", "C", "C", "C", "C", "C", "C", "C", "C", "C", "C", "C", "C", "C", "C", "C", "C", "C", "C", "C", "C", "C", "C", "C", "C", "C", "C", "C", "C", "C", "C", "C", "C", "C", "C", "C", "C", "C", "C", "C", "C", "C", "C", "C", "C", "C", "C", "C", "C", "C", "C", "C", "C", "C", "C", "C", "C", "C", "C", "C", "C", "C", "C", "C", "C", "C", "C", "C", "C", "C", "C", "C", "C", "C", "C", "C", "C", "C", "C", "Cu", "Cu", "Cu", "Cu", "Cu", "Cu", "Cu", "Cu", "Cu", "Cu", "Cu", "Cu", "Cu", "Cu", "Cu", "Cu", "Cu", "Cu", "Cu", "Cu", "Cu", "Cu", "Cu", "Cu", "Cu", "Cu", "Cu", "Cu", "Cu", "Cu", "Cu", "Cu", "Cu", "Cu", "Cu", "Cu", "Cu", "Cu", "Cu", "Cu"], "positions_angstrom": [[0.687, 1.26, 5.5], [0.687, 3.776, 5.5], [0.687, 6.292, 5.5], [0.687, 8.807, 5.5], [-4.344, 8.807, 5.5], [-0.688, 11.323, 5.5], [4.344, 3.776, 5.5], [-0.688, 3.776, 5.5], [-0.688, 6.292, 5.5], [-0.688, 8.808, 5.5], [-3.866, 10.065, 6.179], [1.165, 2.517, 6.179], [1.165, 5.033, 6.179], [1.165, 7.549, 6.179], [1.165, 10.065, 6.179], [-1.166, 10.065, 6.179], [3.866, 2.518, 6.179], [-1.166, 2.518, 6.179], [-1.166, 5.034, 6.179], [-1.166, 7.549, 6.179], [-0.0, 0.001, 7.237], [-0.0, 2.517, 7.237], [-0.0, 5.033, 7.237], [-0.0, 7.549, 7.237], [-0.0, 10.065, 7.237], [-2.516, 10.065, 6.983], [2.516, 2.517, 6.983], [2.516, 5.033, 6.983], [-2.516, 5.033, 6.983], [-2.516, 7.549, 6.983], [2.516, 1.259, 7.928], [2.516, 3.775, 7.928], [2.516, 6.291, 7.928], [-2.516, 6.291, 7.928], [-2.516, 8.806, 7.928], [-0.0, 1.259, 8.072], [-0.0, 3.775, 8.072], [-0.0, 6.291, 8.072], [-0.0, 8.807, 8.072], [-0.0, 11.323, 8.072], [1.258, 1.258, 8.896], [1.258, 3.774, 8.896], [1.258, 6.29, 8.896], [1.258, 8.806, 8.896], [-3.774, 8.806, 8.896], [-1.258, 11.322, 8.896], [3.774, 3.774, 8.896], [-1.258, 3.774, 8.896], [-1.258, 6.29, 8.896], [-1.258, 8.806, 8.896], [-3.751, 10.062, 9.786], [1.279, 2.514, 9.785], [1.28, 5.033, 9.783], [1.282, 7.549, 9.785], [-3.75, 7.549, 9.787], [-1.281, 10.065, 9.787], [3.75, 2.514, 9.785], [-1.283, 2.515, 9.783], [-1.282, 5.033, 9.783], [-1.28, 7.548, 9.788], [-0.001, -0.002, 10.62], [-0.004, 2.515, 10.617], [-0.002, 5.034, 10.614], [0.002, 7.549, 10.621], [0.001, 10.066, 10.62], [-2.518, 10.064, 10.74], [2.512, 2.512, 10.734], [2.514, 5.032, 10.731], [-2.514, 5.034, 10.734], [-2.514, 7.55, 10.741], [2.51, 1.256, 11.671], [2.51, 3.769, 11.654], [2.518, 6.292, 11.66], [-2.509, 6.292, 11.669], [-2.516, 8.809, 11.672], [-0.0, 11.322, 11.471], [-0.007, 1.255, 11.462], [-0.006, 3.778, 11.455], [0.002, 6.288, 11.465], [0.006, 8.811, 11.462], [1.155, 1.253, 12.487], [1.16, 3.777, 12.456], [1.177, 6.286, 12.472], [1.176, 8.806, 12.476], [-3.866, 8.812, 12.488], [-1.176, 11.321, 12.481], [3.85, 3.768, 12.459], [-1.172, 3.782, 12.473], [-1.161, 6.287, 12.485], [-1.16, 8.811, 12.477], [-4.248, 10.066, 13.287], [0.748, 2.525, 13.245], [0.813, 5.02, 13.273], [0.791, 7.546, 13.233], [0.809, 10.065, 13.282], [-0.783, 10.061, 13.272], [4.201, 2.516, 13.282], [-0.81, 2.512, 13.232], [-0.793, 5.032, 13.276], [-0.766, 7.555, 13.267], [-0.61, 14.491, 15.146], [-1.958, 12.372, 15.004], [1.456, 12.833, 15.129], [-2.715, 15.809, 14.958], [1.037, 16.302, 15.025], [-3.122, 19.39, 15.003], [-4.683, 17.393, 15.141], [-1.188, 17.773, 15.184], [-5.13, 20.757, 15.136], [-1.646, 21.365, 14.946], [1.207, 14.609, 16.88], [-0.33, 12.585, 16.891], [-1.851, 10.564, 16.884], [-0.861, 16.106, 16.944], [-2.345, 14.095, 16.894], [-1.382, 19.615, 16.882], [-2.906, 17.598, 16.887], [-4.369, 15.576, 16.886], [-3.356, 21.12, 16.884], [-4.888, 19.104, 16.946], [-0.598, 14.337, 18.71], [-2.108, 12.324, 18.71], [1.415, 12.828, 18.71], [-2.611, 15.847, 18.71], [0.912, 16.35, 18.71], [-3.114, 19.369, 18.71], [-4.623, 17.356, 18.71], [-1.101, 17.86, 18.71], [-5.127, 20.879, 18.71], [-1.604, 21.382, 18.71], [1.163, 14.589, 20.49], [-0.346, 12.576, 20.49], [-1.856, 10.563, 20.49], [-0.85, 16.098, 20.49], [-2.359, 14.086, 20.49], [-1.353, 19.621, 20.49], [-2.862, 17.608, 20.49], [-4.372, 15.595, 20.49], [-3.365, 21.13, 20.49], [-4.875, 19.118, 20.49]]}, "structure_relaxed_by_DFT": {"cell_angstrom": [[5.032, 2.516, 0.0], [-5.032, 10.064, 0.0], [0.0, 0.0, 25.99]], "elements": ["C", "C", "C", "C", "C", "C", "C", "C", "C", "C", "C", "C", "C", "C", "C", "C", "C", "C", "C", "C", "C", "C", "C", "C", "C", "C", "C", "C", "C", "C", "C", "C", "C", "C", "C", "C", "C", "C", "C", "C", "C", "C", "C", "C", "C", "C", "C", "C", "C", "C", "C", "C", "C", "C", "C", "C", "C", "C", "C", "C", "C", "C", "C", "C", "C", "C", "C", "C", "C", "C", "C", "C", "C", "C", "C", "C", "C", "C", "C", "C", "C", "C", "C", "C", "C", "C", "C", "C", "C", "C", "C", "C", "C", "C", "C", "C", "C", "C", "C", "C", "Cu", "Cu", "Cu", "Cu", "Cu", "Cu", "Cu", "Cu", "Cu", "Cu", "Cu", "Cu", "Cu", "Cu", "Cu", "Cu", "Cu", "Cu", "Cu", "Cu", "Cu", "Cu", "Cu", "Cu", "Cu", "Cu", "Cu", "Cu", "Cu", "Cu", "Cu", "Cu", "Cu", "Cu", "Cu", "Cu", "Cu", "Cu", "Cu", "Cu"], "positions_angstrom": [[0.687, 1.26, 5.5], [0.687, 3.776, 5.5], [0.687, 6.292, 5.5], [0.687, 8.807, 5.5], [-4.344, 8.807, 5.5], [-0.688, 11.323, 5.5], [4.344, 3.776, 5.5], [-0.688, 3.776, 5.5], [-0.688, 6.292, 5.5], [-0.688, 8.808, 5.5], [-3.866, 10.065, 6.179], [1.165, 2.517, 6.179], [1.165, 5.033, 6.179], [1.165, 7.549, 6.179], [1.165, 10.065, 6.179], [-1.166, 10.065, 6.179], [3.866, 2.518, 6.179], [-1.166, 2.518, 6.179], [-1.166, 5.034, 6.179], [-1.166, 7.549, 6.179], [-0.0, 0.001, 7.237], [-0.0, 2.517, 7.237], [-0.0, 5.033, 7.237], [-0.0, 7.549, 7.237], [-0.0, 10.065, 7.237], [-2.516, 10.065, 6.983], [2.516, 2.517, 6.983], [2.516, 5.033, 6.983], [-2.516, 5.033, 6.983], [-2.516, 7.549, 6.983], [2.516, 1.259, 7.928], [2.516, 3.775, 7.928], [2.516, 6.291, 7.928], [-2.516, 6.291, 7.928], [-2.516, 8.806, 7.928], [-0.0, 1.259, 8.072], [-0.0, 3.775, 8.072], [-0.0, 6.291, 8.072], [-0.0, 8.807, 8.072], [-0.0, 11.323, 8.072], [1.258, 1.258, 8.896], [1.258, 3.774, 8.896], [1.258, 6.29, 8.896], [1.258, 8.806, 8.896], [-3.774, 8.806, 8.896], [-1.258, 11.322, 8.896], [3.774, 3.774, 8.896], [-1.258, 3.774, 8.896], [-1.258, 6.29, 8.896], [-1.258, 8.806, 8.896], [-3.75, 10.062, 9.786], [1.281, 2.514, 9.784], [1.282, 5.034, 9.782], [1.284, 7.549, 9.784], [-3.748, 7.55, 9.786], [-1.281, 10.065, 9.786], [3.75, 2.514, 9.785], [-1.282, 2.516, 9.783], [-1.282, 5.034, 9.781], [-1.28, 7.548, 9.786], [0.001, -0.002, 10.62], [-0.002, 2.515, 10.616], [-0.002, 5.034, 10.611], [0.003, 7.549, 10.618], [0.003, 10.068, 10.619], [-2.516, 10.064, 10.74], [2.515, 2.513, 10.734], [2.515, 5.033, 10.732], [-2.513, 5.034, 10.736], [-2.512, 7.55, 10.741], [2.512, 1.256, 11.672], [2.512, 3.772, 11.655], [2.52, 6.294, 11.663], [-2.508, 6.291, 11.672], [-2.514, 8.81, 11.673], [0.002, 11.325, 11.474], [-0.003, 1.253, 11.464], [-0.005, 3.78, 11.452], [0.003, 6.285, 11.463], [0.008, 8.812, 11.456], [1.164, 1.254, 12.484], [1.166, 3.779, 12.448], [1.18, 6.286, 12.47], [1.179, 8.807, 12.474], [-3.859, 8.814, 12.485], [-1.174, 11.322, 12.479], [3.851, 3.768, 12.458], [-1.169, 3.784, 12.471], [-1.162, 6.285, 12.483], [-1.158, 8.812, 12.473], [-4.233, 10.067, 13.29], [0.762, 2.526, 13.236], [0.826, 5.022, 13.275], [0.778, 7.545, 13.224], [0.814, 10.067, 13.27], [-0.772, 10.066, 13.262], [4.194, 2.519, 13.288], [-0.8, 2.514, 13.223], [-0.79, 5.032, 13.272], [-0.758, 7.552, 13.246], [-0.632, 14.453, 15.116], [-1.995, 12.36, 14.972], [1.447, 12.818, 15.124], [-2.73, 15.782, 14.916], [0.991, 16.278, 15.008], [-3.125, 19.405, 14.988], [-4.692, 17.388, 15.128], [-1.195, 17.766, 15.167], [-5.14, 20.773, 15.122], [-1.651, 21.376, 14.937], [1.192, 14.596, 16.85], [-0.352, 12.58, 16.861], [-1.861, 10.553, 16.854], [-0.876, 16.087, 16.894], [-2.369, 14.085, 16.854], [-1.39, 19.613, 16.854], [-2.911, 17.589, 16.842], [-4.379, 15.563, 16.852], [-3.365, 21.108, 16.856], [-4.897, 19.101, 16.903], [-0.608, 14.329, 18.65], [-2.118, 12.316, 18.65], [1.405, 12.819, 18.65], [-2.621, 15.838, 18.65], [0.902, 16.342, 18.65], [-3.124, 19.361, 18.65], [-4.634, 17.348, 18.65], [-1.111, 17.851, 18.65], [-5.137, 20.87, 18.65], [-1.614, 21.373, 18.65], [1.153, 14.58, 20.43], [-0.356, 12.568, 20.43], [-1.866, 10.555, 20.43], [-0.86, 16.09, 20.43], [-2.369, 14.077, 20.43], [-1.363, 19.612, 20.43], [-2.872, 17.6, 20.43], [-4.382, 15.587, 20.43], [-3.376, 21.122, 20.43], [-4.885, 19.109, 20.43]]}, "run_times": ["search of a film's placings with PET-MAD (140 atoms): 97 s on 16 vCPUs (Intel Xeon).", "r²SCAN+rVV10 relaxation of a slab, 5 runs (40 to 140 atoms): 55 to 368 s each on 16 vCPUs (AMD EPYC, Intel Xeon).", "r²SCAN+rVV10 levels of a slab (140 atoms): 112 s on 16 vCPUs (Intel Xeon)."]}